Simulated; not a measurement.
{"formula": "CsOsO4", "space_group": "I4_1/a", "property": "effective masses", "method": {"name": "r²SCAN without spin–orbit coupling or phonons, as the bare bands' conductivity masses, averaged over each edge's carriers at 300 K", "program": "The DFT code and BoltzTraP2 26.3.1"}, "notes": ["A carrier's mass is the harmonic mean over directions.", "The distance to the next band is the least at one k-point, among the states within 0.1 eV of the edge.", "Spin–orbit coupling on its heavy atoms can change the masses markedly.", "The moments are held in their order, which a real crystal may have lost at 300 K. Another order, even of nearly the same energy, can halve or double a heavy mass.", "Values are capped at 50 mₑ. A heavier mass is only rough, and the interpolation's noise can make it far too light.", "Coordinates of k are in the reciprocal axes of the conventional cell.", "The remaining notes are on the crystal's structure and ground state.", "r²SCAN can choose the wrong magnetic order, or give one to a crystal that really has none."], "caution": "Some of these results are doubtful; see the notes after them.", "structure": {"origin_choice": 2, "cell": {"a": 6.109, "c": 13.887}, "sites": [["Cs", "4a", 0, 0.25, 0.125], ["Os", "4b", 0, 0.25, 0.625], ["O", "16f", 0.0898, 0.0222, 0.6892]], "relaxed_in": "r²SCAN", "starting_structure": "a calculated one, made by putting other elements into a structure from the Materials Project or the Crystallography Open Database and relaxing it with the learned potential PET-OMat"}, "values": {"electron_mass_mₑ": 5.8, "electron_masses_by_direction_mₑ": {"in the ab plane": 3.8, "along c": "over 50"}, "electron_density_of_states_mass_mₑ": 7.2, "effective_density_of_conduction_states_at_300_K_per_cm3": 4.9e+20, "conduction_bottom_at": "zone-boundary point k = (0, 0, 1)", "distance_to_the_next_conduction_band_of_its_spin_eV": 0.26, "hole_mass_mₑ": 17, "hole_masses_by_direction_mₑ": {"in the ab plane": 12, "along c": "over 50"}, "hole_density_of_states_mass_mₑ": 21, "effective_density_of_valence_states_at_300_K_per_cm3": 2.5e+21, "valence_top_at": "zone-boundary point k = (0.5, 0, 0.5)", "distance_to_the_next_valence_band_of_its_spin_eV": "over 3"}, "ground_state": {"method": "r²SCAN", "program": "dft", "energy_above_hull_meV_per_atom": 0, "magnetic_order": "antiferromagnetic"}, "notes_on_the_results": {"notes": ["Electrons, whose edge lies at the zone-boundary point k = (0, 0, 1): 3.84 mₑ in the ab plane and 3500 along c, with a harmonic mean of 5.76. Their density-of-states mass, with all bands and valleys, is 7.22 mₑ. At the edge's own wavevector, the next band of its spin lies 0.27 eV higher. Among the states within 0.1 eV of the edge, that vertical distance falls to about 0.26 eV.", "Holes, whose edge lies at the zone-boundary point k = (0.5, 0, 0.5): 11.7 mₑ in the ab plane and 2000 along c, with a harmonic mean of 17.5. Their density-of-states mass, with all bands and valleys, is 21.2 mₑ. At the edge's own wavevector, the next band of its spin lies 3.15 eV lower. Among the states within 0.1 eV of the edge, that vertical distance falls to about 3.02 eV.", "HSE06 puts the conduction bottom at Γ, so the electrons' masses may differ from these.", "The gap of these bands, 0.56 eV, is well under HSE06's, 1.84, but HSE06 can overstate the gaps of such compounds, so either may be the nearer.", "The real crystal may be a metal, without these band edges.", "The remaining notes are on the crystal's structure and ground state.", "Where a spin is spread over several atoms, as here, the gap in r²SCAN was typically about half of HSE06's in our tests."], "on_the_method": {"known_error": "We have no test on magnets or on bands as narrow as its electrons' and holes', whose masses depend strongly on the functional, and whose real carriers often hop as small polarons."}}, "run_times": {"this_property": ["r²SCAN single point with band energies, 4 runs (12 atoms, 144 k-points, spin-polarised): from 17 s (bands at 34 k-points) to 28 s (bands at 320 k-points) on 16 vCPUs, summing to 90 s.", "r²SCAN single point with band energies (12 atoms, 144 k-points, bands at 2 k-points, spin-polarised): 29 s on 4 vCPUs (Intel Xeon).", "BoltzTraP2, band interpolation and Boltzmann transport (12 atoms, 6 bands, 156 irreducible k-points): 6 s on 4 vCPUs (AMD EPYC).", "Together these used 26 vCPU-minutes."]}}